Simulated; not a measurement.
{"formula": "GdCu3Fe4O12", "space_group": "Im-3", "property": "Bader charges", "method": {"name": "r²SCAN+U (U = 3 eV on Cu and 2.5 eV on Fe), with Bader's analysis of the density", "program": "our DFT code", "known_error": "In our tests on over 100 crystals, our DFT code's and VASP's mean charges of an element differed by 0.01 e in the median, and by about 0.3 e at most, in perchlorates, where our DFT code's match a calculation with all the electrons."}, "notes": ["A Bader charge is not an oxidation state: in a salt it's usually smaller, and in an alloy it also counts how the atoms share the space.", "Our own script averages the atoms' charges, and gives any maximum of the density on a bond between two like atoms of a non-metal or metalloid to those atoms.", "The remaining notes are on the crystal's structure and ground state.", "The measured crystal that matches it was made under high pressure, and may be only metastable at normal pressure.", "In our tests on oxides, the gap in r²SCAN with a U missed measured ones by 0.5 eV on average, and was about as often too wide as too narrow.", "r²SCAN+U can choose the wrong magnetic order, or give one to a crystal that really has none."], "values": {"mean_charges_e": {"Gd": 2.18, "Cu": 1.28, "Fe": 1.93, "O": -1.14}, "mean_basin_volumes_Å3": {"Gd": 13.4, "Cu": 9.1, "Fe": 7.2, "O": 10.9}}, "structure": {"cell": {"a": 7.381}, "sites": [["Gd", "2a", 0, 0, 0], ["Cu", "6b", 0, 0.5, 0.5], ["Fe", "8c", 0.25, 0.25, 0.25], ["O", "24g", 0, 0.1659, 0.3088]], "relaxed_in": "r²SCAN+U (U = 3 eV on Cu and 2.5 eV on Fe)", "starting_structure": "a measured one from the Crystallography Open Database"}, "ground_state": {"method": "r²SCAN+U", "program": "our DFT code", "energy_above_hull_meV_per_atom": 35, "magnetic_order": "antiferromagnetic"}, "run_times": {"this_property": ["Our DFT code, r²SCAN+U single point with Bader charges, 2 runs (40 atoms, 5×5×5 k-mesh, spin-polarised): 3.6 to 4.4 min each on 16 vCPUs (AMD EPYC)."]}}